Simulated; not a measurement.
{"formula": "MnAu3In", "space_group": "P2_1/m", "property": "relaxed structure and formation energy", "method": {"name": "r²SCAN", "program": "dft", "known_error": "On magnetic metals in our tests, it missed measured formation enthalpies by 0.08 eV per atom and volumes by 2% on average. Its competing phases and elements may have used any of our builds. Put on one zero, their energies agreed within 0.13 meV per atom in nine of ten, but about one magnetic run in fifty ended in another state."}, "notes": ["A learned potential took the relaxation's first steps, and DFT finished it. No distortion of lower symmetry was looked for, except any that an order of spins or orbitals brings, so the crystal may be unstable against one.", "The values with spin–orbit coupling rest on a further run, with no atom moved and the spins started along c. All the others leave it out.", "The hull is built from a list of measured and predicted phases of these elements, in the same method. Most of those were relaxed by a learned potential and then loosely by DFT, which in a few left the potential's cell as it was.", "In our tests the cohesive energies of 22 transition metals missed by 0.4 eV per atom on average, and a compound carries its elements' errors in proportion.", "The states at the Fermi level are averaged over about 0.1 eV.", "A label such as Au1 counts that element's sites, in the structure's order.", "The formation energy is relative to antiferromagnetic δ-Mn (lower in r²SCAN than its usual form), fcc Au and tetragonal In.", "Our list of phases has no other structure of this formula, so none was compared.", "r²SCAN can give a metal moments that are too large, or that the real one lacks, and can choose the wrong order."], "values": {"formation_energy_eV_per_atom": -0.245, "energy_above_hull_meV_per_atom": 47, "cohesive_energy_eV_per_atom": 3.42, "band_gap_eV": 0.0, "states_at_fermi_level_per_eV_per_atom": 0.26, "unenhanced_sommerfeld_coefficient_mJ_per_K2_per_mol_of_atoms": 0.61, "density_g_per_cm3": 14.12, "volume_Å3_per_atom": 17.89, "magnetic_order": "antiferromagnetic", "kind_of_order_is_decided_in_this_method": true, "net_moment_μB_per_formula_unit": 0.0, "formation_energy_with_spin_orbit_eV_per_atom": -0.254, "band_gap_with_spin_orbit_eV": 0.0, "states_at_fermi_level_with_spin_orbit_per_eV_per_atom": 0.25, "dimensions_of_bonding": 3, "is_polar": false, "nearest_neighbours_Å": {"Mn–Au": 2.79, "Au–In": 2.84}, "neighbours": {"Mn": "9 Au at 2.79 to 2.99 Å and 3 In (1 at 3.03 and 2 at 3.30 Å)", "Au1": "2 Mn at 2.79 and 2.83 Å, 3 In (2 at 2.84 and 1 at 2.97 Å) and 7 Au (5 at 2.88 to 2.94 and 2 at 3.30 Å)", "Au2": "4 In (1 at 2.87 and 3 at 2.90 Å), 4 Au (1 at 2.88, 1 at 2.90 and 2 at 3.28 Å) and 4 Mn (1 at 2.89, 2 at 2.91 and 1 at 2.99 Å)", "Au3": "3 Mn (2 at 2.83 and 1 at 2.84 Å), 2 In at 2.85 and 2.89 Å and 7 Au (5 at 2.88 to 2.93 and 2 at 3.30 Å)", "In": "9 Au at 2.84 to 2.97 Å and 3 Mn (1 at 3.03 and 2 at 3.30 Å)"}, "lowest_mixture_of_other_formulas": [{"formula": "MnAu2", "space_group": "I4/mmm", "share_of_atoms": 0.6, "formation_energy_eV_per_atom": -0.299, "structure_is_from": "the Materials Project"}, {"formula": "AuIn", "space_group": "Cmcm", "share_of_atoms": 0.4, "formation_energy_eV_per_atom": -0.28, "structure_is_from": "our own calculations"}], "energy_above_that_mixture_meV_per_atom": 47}, "structure": {"cell": {"a": 4.973, "b": 4.922, "c": 7.726, "beta": 108.88}, "sites": [["Mn", "2e", 0.1223, 0.25, 0.2876], ["Au", "2e", 0.5273, 0.25, 0.109], ["Au", "2e", 0.7186, 0.25, 0.5026], ["Au", "2e", 0.9195, 0.25, 0.8994], ["In", "2e", 0.3158, 0.25, 0.7023]], "relaxed_in": "r²SCAN", "before_relaxation": {"source": "a calculated one from the Alexandria database", "space_group": "P2_1/m", "cell": {"a": 4.995, "b": 4.912, "c": 7.815, "beta": 108.54}, "sites": [["Mn", "2e", 0.1119, 0.25, 0.2864], ["Au", "2e", 0.5151, 0.25, 0.1096], ["Au", "2e", 0.7026, 0.25, 0.5026], ["Au", "2e", 0.9055, 0.25, 0.8997], ["In", "2e", 0.2972, 0.25, 0.6993]]}}, "notes_on_the_results": {"notes": ["Against the structure on which the magnetic orders were first compared, the lowest one's relaxation shifts atoms by up to 0.04 Å."]}, "run_times": {"relaxation_and_ground_state": ["The learned potential PET-OMat, first guess at the structure, which DFT may not use (10 atoms): 14 s on 4 vCPUs (AMD EPYC).", "r²SCAN single point (10 atoms, 60 k-points, spin-polarised): 40 s on 4 vCPUs (Intel Xeon).", "r²SCAN single point, 17 runs (spin-polarised): from 9 s (10 atoms, 240 k-points, light settings) to 65 s (40 atoms, 72 k-points, light settings) on 16 vCPUs, summing to 6.5 min.", "r²SCAN relaxation, 3 runs (spin-polarised): from 22 s (10 atoms, 216 k-points, 6 steps) to 2.9 min (20 atoms, 240 k-points, 5 steps) on 16 vCPUs, summing to 3.6 min.", "r²SCAN single point with band energies (20 atoms, 240 k-points, bands at 184 k-points, spin-polarised): 59 s on 16 vCPUs (AMD EPYC).", "r²SCAN single point with density of states (20 atoms, 50 k-points, 400-point k-mesh for the density of states, spin-polarised): 29 s on 16 vCPUs (AMD EPYC).", "r²SCAN+SOC single point with density of states (20 atoms, 50 k-points, 400-point k-mesh for the density of states): 1.9 min on 16 vCPUs (AMD EPYC).", "Together these used 3.7 vCPU-hours."]}}